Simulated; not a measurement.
{"formula": "KNa3(SeO3)2", "space_group": "P-3", "property": "refractive index and optical absorption", "method": {"name": "r²SCAN by independent particles, moved to HSE06's gap, without excitons, local fields, phonons or spin–orbit coupling", "program": "dft", "known_error": "In our tests on 54 crystals with direct gaps over 1.2 eV, it missed the refractive index measured below the gap by 3% on average, while Abbe numbers were about a quarter too high, and absorption near the edge was often only half the measured."}, "notes": ["Local fields, which are strong in a molecule or a molecular ion, would lower the index most along its bonds, and can halve the birefringence.", "Coordinates of k are in the reciprocal axes of the conventional cell.", "The remaining notes are on the crystal's structure and ground state.", "The gap in r²SCAN is typically 20 to 30% too narrow, by our tests."], "structure": {"cell": {"a": 5.666, "c": 6.77}, "sites": [["K", "1a", 0, 0, 0], ["Na", "1b", 0, 0, 0.5], ["Na", "2d", "1/3", "2/3", 0.3851], ["Se", "2d", "1/3", "2/3", 0.8172], ["O", "6g", 0.0851, 0.3796, 0.7084]], "relaxed_in": "r²SCAN", "starting_structure": "a calculated one, made by putting other elements into a structure from the Materials Project or the Crystallography Open Database and relaxing it with the learned potential PET-OMat"}, "values": {"refractive_index_at_long_wavelengths": 1.66, "electronic_permittivity": 2.74, "refractive_index_at_589_nm": 1.68, "refractive_index_at_589_nm_by_polarisation": {"across c": 1.72, "along c": 1.6}, "birefringence_at_long_wavelengths": 0.117, "birefringence_at_589_nm": 0.126, "abbe_number": 39, "onset_of_direct_absorption_at_1_per_μm_eV": 5.82, "onset_above_band_gap_eV": 0.28, "onset_of_direct_absorption_at_10_per_μm_eV": 6.0, "direct_absorption_at_589_nm_per_μm": 0, "efficiency_of_an_ideal_solar_cell_0.5_μm_thick_by_direct_absorption_percent": 0.0}, "ground_state": {"method": "r²SCAN", "program": "dft", "energy_above_hull_meV_per_atom": 21, "magnetic_order": "none"}, "notes_on_the_results": {"notes": ["Every transition is moved up by 0.95 eV, which makes the least direct gap 5.82 eV, as in HSE06. The band gap in HSE06 is 5.54 eV, and without phonons nothing is absorbed between the two.", "The transition across r²SCAN's least direct gap, at a point near k = (0.6, −0.3, 0.2), is weak: its Kane energy 2|p|²/m is 0.40 eV, as a mean over polarisations (0.60 across c and 0.00 along c). The first transition at that point whose mean Kane energy is 1 eV or more lies 0.87 eV higher.", "Some polarisation reaches 1 per μm at 5.82 eV, and at 5.93 eV all of them do, a spread of 0.10 eV. By axis, it is first reached at 5.82 eV across c and 5.93 eV along c.", "Up to 13 eV, the mean ε₂, smoothed by 0.1 eV, has 5 peaks, of which the lowest in energy and the most prominent are 2.8 at 6.9 eV, 3.0 at 8.1 eV, 2.5 at 9.0 eV and 3.4 at 11.0 eV.", "The onsets share the error of HSE06's gap. In our tests on crystals other than halides to which it gave 4 to 6 eV, HSE06 missed 14 measured band gaps by 0.4 eV on average, nearly always too narrow, and 28 edges of absorption by as much, either way."]}, "run_times": {"this_property": ["HSE06 single point with band energies (12 atoms, 36 k-points, bands at 4 k-points): 8 s on 16 vCPUs (AMD EPYC).", "r²SCAN single point with independent-particle optics (12 atoms, 100 k-points, 92 bands, k·p interpolation between the k-points): 40 s on 4 vCPUs (Intel Xeon).", "r²SCAN single point with independent-particle optics (12 atoms, 100 k-points, 1 k-point for the optics, 25 empty bands): 15 s on 4 vCPUs (Intel Xeon).", "Together these used 5.8 vCPU-minutes."]}}